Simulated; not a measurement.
{"formula": "Ag7TaS6", "space_group": "Pc", "property": "pair of antisites", "of": {"defect": "Ag and Ta on each other's sites", "charge": 0}, "method": {"name": "r²SCAN supercell, relaxed in a fixed cell", "program": "dft", "known_error": "It wasn't checked against measurement; in our tests larger cells changed it by up to 0.52 eV, and may change it by more where the two atoms aren't neighbours or leave their sites."}, "notes": ["Only the neutral defect was calculated, though in a crystal with a gap a charged one may cost less.", "An element's sites are numbered in the order in which the structure lists them.", "The values leave out spin–orbit coupling.", "The remaining notes are on the crystal's structure and ground state.", "r²SCAN puts Cu's and Ag's filled d levels too high, so such a compound's gap is typically 0.6 to 1.1 eV too narrow, and can close."], "caution": "The crystal's structure or ground state is in some doubt; see the notes after the results.", "values": {"energy_to_exchange_two_nearby_atoms_eV": null}, "structure": {"cell": {"a": 7.75, "b": 7.264, "c": 13.249, "beta": 126.58}, "sites": [["Ag", "2a", 0, 0.0147, 0], ["Ag", "2a", 0.0302, 0.4277, 0.9606], ["Ag", "2a", 0.2802, 0.4695, 0.7588], ["Ag", "2a", 0.4436, 0.1406, 0.9361], ["Ag", "2a", 0.6183, 0.2134, 0.7972], ["Ag", "2a", 0.8293, 0.344, 0.5662], ["Ag", "2a", 0.9599, 0.0347, 0.1987], ["Ta", "2a", 0.5727, 0.2479, 0.2615], ["S", "2a", 0.4624, 0.2341, 0.3892], ["S", "2a", 0.4212, 0.0115, 0.1198], ["S", "2a", 0.443, 0.4931, 0.6381], ["S", "2a", 0.8188, 0.273, 0.0325], ["S", "2a", 0.9391, 0.2471, 0.3629], ["S", "2a", 1.0669, 0.2691, 0.7964]], "relaxed_in": "r²SCAN", "starting_structure": "a measured one from the Crystallography Open Database"}, "ground_state": {"method": "r²SCAN", "program": "dft", "energy_above_hull_meV_per_atom": 8, "magnetic_order": "none"}, "notes_on_the_results": {"notes": ["Its energy isn't settled. Of the 52 atoms over 5.0 Å away, it moves 4 by more than the 0.5 Å that is allowed. The largest such move is Ag's 1.79 Å, so the supercell may be too small for it, or the crystal unstable. In a supercell of 84 atoms that repeats every 10.6 Å, the calculation gave 1.50 eV for the exchange of Ag6–Ta (3.34 Å). A lone swap's energy in this crystal may be very different, so nothing here counts as a value. A learned potential (PET-OMat) gave DFT its first guess.", "The remaining notes are on the crystal's structure and ground state.", "The crystal's relaxation moved far from the starting structure.", "Learned potentials relaxed some other structures of this formula and put them higher, and DFT didn't calculate them, so one may still be lower."]}, "run_times": {"this_property": ["The learned potential PET-OMat, relaxations of a supercell with an antisite pair (84 atoms, 9 defect positions): 3.6 min on 16 vCPUs (AMD EPYC).", "r²SCAN relaxation in a fixed cell, 8 runs (84 atoms, 4 k-points): from 74 s (8 steps) to 3.4 min (22 steps) on 16 vCPUs (AMD EPYC), summing to 16 min.", "r²SCAN single point, 17 runs: from 25 s (28 atoms, 36 k-points) to 78 s (84 atoms, 12 k-points) on 16 vCPUs (AMD EPYC), summing to 17 min.", "r²SCAN single point (28 atoms, 12 k-points): 28 s on 4 vCPUs (AMD EPYC).", "Together these used 9.9 vCPU-hours.", "Its runs, timed or not, include those on the perfect crystal."]}}